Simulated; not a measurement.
{"fragment": "SiI3OCH(CH2N(CH3)2)(CH3)", "formula": "SiC5H12NOI3", "covered_by": "O*, 16 in the cell, or 10.4 a nm²", "face": "NiSi(111)", "about": "Part of a network of reactions for the thermal atomic layer deposition of NiSi on itself. The slab was cut from the crystal at rev-vdW-DF2's lattice (a = 5.156, b = 3.364, c = 5.600 Å), and is 8.2 Å thick, with its lowest 57% of atoms held and Ni and Si outermost. In rev-vdW-DF2 it had the lowest surface energy, by only 1 to 3%, of 39 endings of 9 low-index faces that aren't polar, each in its smallest cell, at chemical potentials midway between those of the film's equilibria with its two neighbouring solids. In rev-vdW-DF2's tests of this slab with Cl, CO and an adatom, a finer k-mesh than the energies' moved an energy of adsorption by up to 0.01 eV (0.8%), a wider cell (where the site was the same) by 0.009 eV (0.7%), and more held layers by 0.03 eV (2.3%), where the percentages are of those energies' mean size.", "method": "Plane-wave PAW DFT in our DFT code. rev-vdW-DF2 made the structures and vibrations, from starts that learned potentials proposed, and r²SCAN+rVV10, optB88-vdW and RPBE are single points on those structures. optB88-vdW is close kin to rev-vdW-DF2, so their agreement shows little. RPBE has no dispersion, so it binds large fragments too weakly, to the slab and to each other. A star marks what is adsorbed. Energies are electronic, with no zero-point energy unless they say so. PET-MAD ran with D3 dispersion. The slab is Ni56Si64, with its lowest 68 atoms held, in a cell of 1.54 nm² by 30 Å, with a dipole correction. Its k-mesh is 2×2 shifted for structures and 3×3 shifted for energies, which are extrapolated from a Gaussian smearing of 0.2 eV. Each energy had a search for lower electronic states. rev-vdW-DF2's also tested for a magnet, and the other methods have spin only where it found one. In a bond or a structure the slab's atoms are marked (s) and the layer's (l), and z is from the slab's highest atom under the layer alone. Atoms count as bonded within 1.22 times the sum of their covalent radii plus 0.1 Å, and hollows of different stacking aren't told apart. Wavenumbers are with the slab held still, so by the reduced mass the stretch of a bond to one of its atoms is too low, by up to about half where that atom is much the lighter. The layer is held still too, so the stretch of a heavy atom's bond to one of its light atoms can be several times too low. The layer's copies are spectators, and whatever the equation names is added to them. Every structure has that same count, which stay whole on the slab but are arranged anew, and its energy is taken against the layer alone, as its own search arranged it, which needn't be the lowest way. What is added can squeeze the spectators into the rest of a small cell, which can cost more than on a wide face at this coverage. Only a metal atom that is added, bare or in a complex, may bond to spectators, and not if one of its ligands is their like. Any other bond to one counts as another species, and so as another step. Whether such a layer would form, or last at a process's temperature, isn't tested here.", "the_layer_alone_in_rev-vdW-DF2": {"copies_by_their_bonds": {"O to 2 Si": 9, "O to 1 Ni and 2 Si": 5, "O to 2 Ni and 1 Si": 2}, "it_rebuilds_the_face": "It moves atoms of the slab by up to about 1.3 Å."}, "known_errors": ["Against 9 binding energies of H, O and small molecules on Ru, Rh and Ir, derived from measurements, the mean absolute error was 0.33 eV (29% of the mean size) in rev-vdW-DF2, 0.49 (43%) in r²SCAN+rVV10, 0.33 (29%) in optB88-vdW and 0.29 (25%) in RPBE. In rev-vdW-DF2, all of them were too strong. RPBE's error is mostly that of NH₃ and two alkanes, which it binds too weakly or not at all. In rev-vdW-DF2, 7 differences between them of over 0.2 eV (0.61 on average) were 25% off, and 100% had the right sign. So rev-vdW-DF2 missed our pass mark (0.2 eV and 25%, with differences under 50% off and 85% right in sign). Trends between faces are barely tested. No measured case had a halogen, a precursor or a large ligand, or was on Mo or a compound.", "That check is of clean faces. Among spectators only two values were checked, water's binding among O on Ru and CO's barrier to burning among O on Rh (with 0.44 of a layer, against the measured 0.5), and the mean absolute error was 0.18 eV (20% of the mean size) in rev-vdW-DF2, 0.33 (37%) in r²SCAN+rVV10, 0.18 (21%) in optB88-vdW and 0.27 (30%) in RPBE. These are too few for a pass.", "A lower arrangement may exist. A fragment that is no step's reactant has seldom had such a start.", "Of 161 random states and tops on covered faces, a search twice as long from another seed found one lower by over 0.1 eV for 29 (18%), by 1.12 eV at most, and only a higher one for 25. It found one for 1 of the 2 that had none.", "In 14 random cases with no spin in the narrower cells, VASP's r²SCAN+rVV10 gave the saddles' heights over their two ends within 0.008 eV of this program's on average (1.0% of their mean size), and 0.04 eV at worst."], "search": "The learned potential PET-MAD relaxed 112 starts, and then 64 changes to the lowest. The starts brought the free molecule down onto the layer or into a hole in it, or took its poses from the clean face, so a lower form may lie behind a barrier. Some were set aside, as one of the slab's atoms left its site (16 starts); it broke up (3 starts); it bonded to a spectator (1 start). Another learned potential relaxed the lowest again. DFT relaxed 3 of the proposed structures.", "reaction": "SiI3OCH(CH2N(CH3)2)(CH3)(g) → SiI3OCH(CH2N(CH3)2)(CH3)*", "in_rev-vdW-DF2": {"bonded": "N to 1 Si", "bonds_to_the_slab_Å": {"N10–Si(s)": [1.97]}, "own_bonds_Å": {"C1–C5": 1.52, "C5–C7": 1.53, "C7–N10": 1.51, "N10–C11": 1.5, "N10–C15": 1.49, "C5–O19": 1.45, "O19–Si20": 1.63, "Si20–I21": 2.46, "Si20–I22": 2.48, "Si20–I23": 2.46}, "bader_charge_e": 0.12, "bader_charges_e": {"C1": 0.03, "C5": 0.47, "C7": 0.27, "N10": -1.14, "C11": 0.27, "C15": 0.27, "O19": -1.36, "Si20": 2.15, "I21": -0.42, "I22": -0.41, "I23": -0.47}, "work_function_eV": {"the_layer_alone": 5.63, "with_it": 4.55}, "wavenumbers_cm-1": "10 18 27 31 39 49 74 76 92 98 108 118 163 201 220 221 241 258 278 297 321 330 359 389 409 426 465 510 534 679 796 877 902 947 981 1011 1048 1080 1084 1101 1146 1180 1212 1272 1289 1322 1358 1370 1390 1410 1426 1429 1438 1442 1445 1450 1466 2940 2951 2959 2963 2971 3002 3026 3047 3048 3052 3073 3076", "to_the_nearest_spectators_Å": ["N10–O(l) 2.64", "H2–O(l) 2.71", "N10–O(l) 2.76"], "structure_Å": "C1 0.00 0.00 2.91; H2 -0.58 0.43 2.08; H3 -0.54 0.18 3.84; H4 0.07 -1.08 2.75; C5 1.39 0.62 2.97; H6 1.93 0.46 2.02; C7 1.26 2.11 3.30; H8 0.40 2.53 2.75; H9 1.03 2.18 4.38; N10 2.44 3.01 3.02; C11 2.31 4.21 3.90; H12 1.32 4.67 3.75; H13 2.42 3.89 4.95; H14 3.09 4.93 3.64; C15 3.75 2.35 3.31; H16 4.54 3.10 3.19; H17 3.74 1.95 4.32; H18 3.93 1.55 2.59; O19 2.13 0.01 4.06; Si20 3.07 -1.31 4.26; I21 1.93 -3.46 3.92; I22 5.10 -1.20 2.84; I23 3.77 -1.12 6.60; Si(s) 2.42 3.63 1.16; O(l) 3.88 4.43 1.33; O(l) -2.65 1.69 0.87; O(l) 1.23 4.78 1.29"}, "notes": ["So that value says nothing of the layer's effect, and isn't given."], "doubts": ["Some of these results are doubtful; see the notes after them."], "notes_on_the_results": {"doubts": ["SiI3OCH(CH2N(CH3)2)(CH3)*, with the layer, moves an atom of the slab by about 1.86 Å, so it doesn't simply lie on the face as that was cut.", "In rev-vdW-DF2 2 of 3 starts of SiI3OCH(CH2N(CH3)2)(CH3)* didn't stay as they were. The lowest of those moved an atom of the surface by 2.0 Å, 0.41 eV below the given state, which may be short-lived."]}, "run_times": ["a search for a fragment's layers with the learned potential PET-MAD (148 atoms): 8,500 s on 16 vCPUs (Intel Xeon).", "anneals by molecular dynamics, and relaxations with a learned potential, and not DFT (136 atoms): 166 s on one shared H100.", "relaxations with a learned potential, and not DFT, 2 runs (136 to 159 atoms): 2 s each on one shared H100.", "rev-vdW-DF2 relaxation of a slab in our DFT code, 8 runs (136 to 159 atoms): 142 to 971 s each on 16 vCPUs (AMD EPYC, Intel Xeon).", "rev-vdW-DF2 single point on a slab in our DFT code, with a search for lower electronic states, 5 runs (136 atoms): 79 to 1,141 s each on 16 vCPUs (AMD EPYC, Intel Xeon).", "a search for a fragment's poses with the learned potential PET-MAD (143 atoms): 1,687 s on 16 vCPUs (Intel Xeon).", "a search for a fragment's poses among spectators with the learned potential PET-MAD (159 atoms): 1,832 s on 16 vCPUs (Intel Xeon).", "r²SCAN+rVV10 single point on a slab in our DFT code, with a search for lower electronic states, 3 runs (136 to 159 atoms): 407 to 1,093 s each on 16 vCPUs (Intel Xeon).", "optB88-vdW single point on a slab in our DFT code, with a search for lower electronic states, 3 runs (136 to 159 atoms): 90 to 530 s each on 16 vCPUs (AMD EPYC, Intel Xeon).", "RPBE single point on a slab in our DFT code, with a search for lower electronic states, 3 runs (136 to 159 atoms): 79 to 371 s each on 16 vCPUs (AMD EPYC, Intel Xeon).", "a run of our DFT code that needed more memory (159 atoms): 1,152 s on 16 vCPUs (Intel Xeon).", "rev-vdW-DF2 single point on a slab in our DFT code, with a search for lower electronic states (159 atoms): 564 s on 32 vCPUs (Intel Xeon).", "rev-vdW-DF2 force constants of an adsorbate by finite differences in our DFT code, 4 runs (159 atoms): 1,204 to 4,079 s each on 16 vCPUs (Intel Xeon)."]}